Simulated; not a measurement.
{"formula": "BaCaAu4In2", "space_group": "R-3m", "property": "electric field gradients and quadrupole couplings", "method": {"name": "r²SCAN", "program": "dft", "known_error": "These runs use's own PAW data, which differ from the ground state's."}, "notes": ["The gradients are for atoms at rest. Vzz is the tensor's principal value of largest size. A coupling is the size of eQVzz/h, for the isotope's tabulated quadrupole moment Q (Stone, IAEA, INDC(NDS)-0833, 2021). A site's number counts its element's sites in the structure's order.", "Spin–orbit coupling is left out, which can move the gradients at and beside Au and In. In our tests it moved some heavy elements' by next to nothing, and Bi's in Bi₂Se₃ by over half."], "caution": "Some of these results are doubtful; see the notes after them.", "structure": {"cell": {"a": 4.777, "c": 30.369}, "sites": [["Ba", "3a", 0, 0, 0], ["Ca", "3b", 0, 0, 0.5], ["Au", "6c", 0, 0, 0.1155], ["Au", "6c", 0, 0, 0.4011], ["In", "6c", 0, 0, 0.2394]], "relaxed_in": "r²SCAN", "starting_structure": "a calculated one from the Alexandria database"}, "values": {"sites": {"Ba": {"Vzz_1e21_V_per_m2": -7.19, "asymmetry": 0.0, "isotope": "137Ba", "quadrupole_coupling_size_MHz": 41.1, "highest_NQR_line_MHz": 20.5}, "Ca": {"Vzz_1e21_V_per_m2": -0.65, "asymmetry": 0.0, "isotope": "43Ca", "quadrupole_coupling_size_MHz": 0.646, "highest_NQR_line_MHz": 0.138}, "Au1": {"Vzz_1e21_V_per_m2": 16.0, "asymmetry": 0.0, "Vzz_axis": "along c", "isotope": "197Au", "quadrupole_coupling_size_MHz": 211, "highest_NQR_line_MHz": 106}, "Au2": {"Vzz_1e21_V_per_m2": 22.7, "asymmetry": 0.0, "Vzz_axis": "along c (towards a neighbouring Ca)", "isotope": "197Au", "quadrupole_coupling_size_MHz": 300, "highest_NQR_line_MHz": 150}, "In": {"Vzz_1e21_V_per_m2": 13.8, "asymmetry": 0.0, "isotope": "115In", "quadrupole_coupling_size_MHz": 258, "highest_NQR_line_MHz": 43.0}}}, "ground_state": {"method": "r²SCAN", "program": "dft", "energy_above_hull_meV_per_atom": 75, "magnetic_order": "none"}, "notes_on_the_results": {"notes": ["By Löwdin's projections in the DFT code, Au1's d orbitals hold 9.70 electrons, and dxy + dx²−y² − (dxz + dyz)/2 − dz² is −0.05, with z along the axis of Vzz; Au2's d orbitals hold 9.69 electrons, and dxy + dx²−y² − (dxz + dyz)/2 − dz² is −0.02, with z along the axis of Vzz. These counts move charge from anions to cations, so they compare only between sites with like neighbours, and to about 0.03 electron. A positive imbalance makes Vzz more positive, but uneven p orbitals, which aren't counted, often outweigh it.", "The gradient at Au1 and Au2 is less sure than the known error says. Those of linear gold(I) were 11 to 38% too small, and those of square-planar gold(III) up to 1.9 mm/s off, most of all where the measured one is near zero.", "At Ba, Ca and In, a coarser mesh of k-points may change the gradient by up to a quarter, or by 0.04 × 10²¹ V/m² where it is small."]}, "run_times": {"this_property": ["r²SCAN single point with electric field gradients (8 atoms, 2,646 k-points): 70 s on 4 vCPUs (Intel Xeon).", "r²SCAN single point with electric field gradients on a coarser k-mesh as a check (8 atoms, 1,323 k-points): 35 s on 4 vCPUs (Intel Xeon).", "r²SCAN single point (8 atoms, 512 k-points): 26 s on 4 vCPUs (AMD EPYC).", "Together these used 8.7 vCPU-minutes."]}}